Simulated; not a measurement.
{"formula": "Ag2F5", "space_group": "P-1", "property": "a calculation that gave no result", "of": {"calculation": "magnetocrystalline anisotropy", "settings": {"functional": "r2SCAN", "self-consistent": false}}, "method": {"name": "magnetocrystalline anisotropy, for the crystal as relaxed in r²SCAN", "program": "dft"}, "notes": ["The remaining notes are on the crystal's structure and ground state.", "r²SCAN can choose the wrong magnetic order, or give one to a crystal that really has none."], "caution": "The crystal's structure or ground state is in some doubt; see the notes after the results.", "structure": {"cell": {"a": 4.923, "b": 7.373, "c": 11.178, "alpha": 88.72, "beta": 90.75, "gamma": 105.72}, "sites": [["Ag", "1a", 0, 0, 0], ["Ag", "1b", 0, 0, 0.5], ["Ag", "1c", 0, 0.5, 0], ["Ag", "1g", 0, 0.5, 0.5], ["Ag", "2i", 0.455, 0.2876, 0.2672], ["Ag", "2i", 0.4561, 0.7786, 0.2517], ["F", "2i", 0.0151, 0.6594, 0.6355], ["F", "2i", 0.069, 0.7766, 0.9234], ["F", "2i", 0.1164, 0.6256, 0.1599], ["F", "2i", 0.1639, 0.7304, 0.4079], ["F", "2i", 0.2103, 0.0551, 0.6595], ["F", "2i", 0.3092, 0.1677, 0.9133], ["F", "2i", 0.3439, 0.0497, 0.1845], ["F", "2i", 0.3878, 0.1457, 0.4191], ["F", "2i", 0.4414, 0.4749, 0.6483], ["F", "2i", 0.47, 0.5724, 0.8803]], "relaxed_in": "r²SCAN", "starting_structure": "a measured one from the Crystallography Open Database"}, "ground_state": {"method": "r²SCAN", "program": "dft", "energy_above_hull_meV_per_atom": 0, "magnetic_order": "ferrimagnetic"}, "notes_on_the_results": {"notes": ["The anisotropy is not settled, since second variation couldn't be solved, and self-consistent runs alone aren't made for an order of so low a symmetry. The finest k-mesh has 40 points, with a smearing of 0.05 eV.", "The remaining notes are on the crystal's structure and ground state.", "Its opposed Ag moments are equal, as in an antiferromagnet, and it counts as ferrimagnetic only because no symmetry relates their sites.", "Against the structure on which the magnetic orders were first compared, the lowest one's relaxation strains the crystal by up to 1.1% and shifts atoms by up to 0.15 Å.", "Without a U, the gap in r²SCAN of a compound with moments on an open d shell can be several times too narrow."]}, "run_times": {"this_calculation": ["r²SCAN single point with force-theorem magnetic anisotropy, stopped by an error (28 atoms, 40 k-points, spin-polarised): 93 s on 16 vCPUs (AMD EPYC).", "r²SCAN single point (28 atoms, 40 k-points, spin-polarised): 61 s on 16 vCPUs (AMD EPYC).", "pymatgen, Ewald sums of magnetic dipoles: 1 s on 4 vCPUs (AMD EPYC).", "Together these used 41 vCPU-minutes."]}}